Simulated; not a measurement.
{"formula": "BaCaRhGa", "space_group": "R3m", "property": "plasma frequency and Fermi velocity", "method": {"name": "r²SCAN+rVV10", "program": "The DFT code and BoltzTraP2 26.3.1", "known_error": "In our tests on 28 metals, its plasma frequencies missed the measured ones by 13% in the median and were mostly too high, most of all in the magnets Fe and FeSn, at 1.7 and 2.6 times the measured."}, "notes": ["BoltzTraP2 interpolated the bands from 1248 irreducible k-points. The sums over the Fermi surface are at 300 K, without spin–orbit coupling. The plasma frequency is Drude's, unscreened. All electrons are taken to have one mean free path λ, which isn't calculated. Correlations that make electrons heavier are left out."], "values": {"plasma_frequency_eV": 2.78, "rms_fermi_velocity_1e5_m_per_s": 3.78, "resistivity_times_mean_free_path_1e-16_ohm_m2": 25.4, "lowest_plasma_frequency_eV": 2.41, "highest_plasma_frequency_eV": 2.95, "resistivity_times_mean_free_path_along_best_axis_1e-16_ohm_m2": 23.3, "resistivity_times_mean_free_path_along_worst_axis_1e-16_ohm_m2": 30.9}, "structure": {"cell": {"a": 4.295, "c": 24.034}, "sites": [["Ba", "3a", 0, 0, 0], ["Ca", "3a", 0, 0, 0.1707], ["Rh", "3a", 0, 0, 0.4262], ["Ga", "3a", 0, 0, 0.7618]], "relaxed_in": "r²SCAN+rVV10", "starting_structure": "a calculated one from the Alexandria database"}, "ground_state": {"method": "r²SCAN+rVV10", "program": "dft", "energy_above_hull_meV_per_atom": 81, "magnetic_order": "none"}, "notes_on_the_results": {"notes": ["The plasma frequency is 2.95 eV in the ab plane and 2.41 along c, with a root mean square of 2.78. On their own k-mesh, these sums have 0.66 states per eV and atom at the Fermi level.", "The resistivity times λ is 23.3 × 10⁻¹⁶ Ω m² in the ab plane and 30.9 along c, with a harmonic mean of 25.4."]}, "run_times": {"this_property": ["r²SCAN+rVV10 single point with band energies, 2 runs (4 atoms, 392 k-points): 9 s (bands at 66 k-points) and 25 s (bands at 169 k-points) on 4 vCPUs (AMD EPYC).", "r²SCAN+rVV10 single point with band energies, 5 runs (4 atoms, 392 k-points): from 9 s (bands at 320 k-points) to 18 s (bands at 1,248 k-points) on 16 vCPUs (AMD EPYC), summing to 56 s.", "BoltzTraP2, band interpolation and Boltzmann transport, 4 runs (4 atoms, 3 bands): from 4 s (66 irreducible k-points) to 9 s (1,248 irreducible k-points) on 4 vCPUs (AMD EPYC), summing to 23 s.", "Together these used 19 vCPU-minutes."]}}